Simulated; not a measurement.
{"formula": "Tl2CuCrBr6", "space_group": "Fm-3m", "property": "electric field gradients and quadrupole couplings", "method": {"name": "r²SCAN+U+rVV10 (U = 1 eV on Cr)", "program": "dft", "known_error": "In our tests on 74 crystals, none a known magnet or with a U, 83 quadrupole couplings lay typically 10% from the measured ones, but small ones can be far off, and in four salts with nearly degenerate d orbitals Fe's Mössbauer splittings were mostly 1.6 to 3 times too large."}, "notes": ["The gradients are for atoms at rest. Vzz is the tensor's principal value of largest size. A coupling is the size of eQVzz/h, for the isotope's tabulated quadrupole moment Q (Stone, IAEA, INDC(NDS)-0833, 2021).", "Spin–orbit coupling is left out, which can move the gradients at and beside Tl. In our tests it moved some heavy elements' by next to nothing, and Bi's in Bi₂Se₃ by over half.", "We haven't compared a gradient at Tl with measurement, so the known error doesn't cover it.", "The remaining notes are on the crystal's structure and ground state.", "r²SCAN binds monovalent Cu in halides too weakly against divalent Cu and the metal, by 0.3 to 0.5 eV for each Cu atom in our tests against measurement. So it makes the real CuCl, CuBr and CuI unstable, and halides with less Cu too stable.", "In our tests on five chlorides and bromides, the gap in r²SCAN with a U was up to 1.5 eV too narrow.", "r²SCAN+U+rVV10 can choose the wrong magnetic order, or give one to a crystal that really has none."], "caution": "The crystal's structure or ground state is in some doubt; see the notes after the results.", "structure": {"cell": {"a": 10.228}, "sites": [["Tl", "8c", 0.25, 0.25, 0.25], ["Cu", "4a", 0, 0, 0], ["Cr", "4b", 0.5, 0.5, 0.5], ["Br", "24e", 0.2526, 0, 0]], "relaxed_in": "r²SCAN+U+rVV10 (U = 1 eV on Cr)", "starting_structure": "a calculated one from the Open Quantum Materials Database"}, "values": {"sites": {"Tl": {"Vzz_1e21_V_per_m2": -0.194, "asymmetry": 0.0}, "Cu": {"Vzz_1e21_V_per_m2": 0.64, "asymmetry": 0.0, "isotope": "63Cu", "quadrupole_coupling_size_MHz": 3.4, "highest_NQR_line_MHz": 1.7}, "Cr": {"Vzz_1e21_V_per_m2": 0.32, "asymmetry": 0.0, "isotope": "53Cr", "quadrupole_coupling_size_MHz": 1.15, "highest_NQR_line_MHz": 0.575}, "Br": {"Vzz_1e21_V_per_m2": 31.1, "asymmetry": 0.0, "Vzz_axis": "along ⟨100⟩ (along its bonds to Cr and Cu)", "isotope": "79Br", "quadrupole_coupling_size_MHz": 232, "highest_NQR_line_MHz": 116}}}, "ground_state": {"method": "r²SCAN+U+rVV10", "program": "dft", "energy_above_hull_meV_per_atom": 39, "magnetic_order": "antiferromagnetic"}, "notes_on_the_results": {"notes": ["Among the atoms of Br, Vzz lies along 3 different directions.", "By Löwdin's projections, Br's p orbital along the axis of Vzz holds 1.67 electrons, and the two across it 1.88 each on average. These counts move charge from anions to cations, so they compare only between sites with like neighbours, and to about 0.03 electron. In our tests such counts followed large changes of a gradient, but not always those of about 10%.", "The gradients are those of the magnetic state, whose order, uneven filling of the orbitals or slight distortion can give a site a gradient or an asymmetry that the structure's symmetry forbids. Where it makes a site's atoms differ, the largest is given. Vzz runs from +29.6 to +31.1 at Br. An NQR line leaves out the hyperfine field of that order, which would split it.", "The remaining notes are on the crystal's structure and ground state.", "In its magnetic order, a distortion strains the crystal by up to 0.5% and shifts atoms by up to 0.02 Å, which is averaged out in the structure that is given."]}, "run_times": {"this_property": ["r²SCAN+U+rVV10 single point with electric field gradients (20 atoms, 108 k-points, spin-polarised): 29 s on 16 vCPUs (Intel Xeon).", "r²SCAN+U+rVV10 single point (20 atoms, 108 k-points, spin-polarised): 33 s on 16 vCPUs (Intel Xeon).", "Together these used 17 vCPU-minutes."]}}